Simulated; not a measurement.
{"formula": "Ta2MoMn", "space_group": "Fm-3m", "property": "Bader charges", "method": {"name": "r²SCAN, with Bader's analysis of the density", "program": "our DFT code", "known_error": "In our tests on over 100 crystals, our DFT code's and VASP's mean charges of an element differed by 0.01 e in the median, and by about 0.3 e at most, in perchlorates, where our DFT code's match a calculation with all the electrons."}, "notes": ["A Bader charge is not an oxidation state: in a salt it's usually smaller, and in an alloy it also counts how the atoms share the space.", "Our own script averages the atoms' charges, and gives any maximum of the density on a bond between two like atoms of a non-metal or metalloid to those atoms.", "Electrons between the atoms, as in an electride, count as an atom's unless the density has a maximum there.", "The values leave out spin–orbit coupling.", "The remaining notes are on the crystal's structure and ground state.", "r²SCAN can give a metal moments that are too large, or that the real one lacks, and can choose the wrong order."], "values": {"mean_charges_e": {"Ta": 0.63, "Mo": -0.74, "Mn": -0.53}, "mean_basin_volumes_Å3": {"Ta": 15.2, "Mo": 17.6, "Mn": 14.0}}, "structure": {"cell": {"a": 6.284}, "sites": [["Ta", "8c", 0.25, 0.25, 0.25], ["Mo", "4a", 0, 0, 0], ["Mn", "4b", 0.5, 0.5, 0.5]], "relaxed_in": "r²SCAN", "starting_structure": "a calculated one from the Alexandria database"}, "ground_state": {"method": "r²SCAN", "program": "our DFT code", "energy_above_hull_meV_per_atom": 60, "magnetic_order": "ferromagnetic"}, "run_times": {"this_property": ["Our DFT code, r²SCAN single point with Bader charges (4 atoms, 15×15×15 k-mesh, spin-polarised): 37 s on 4 vCPUs (AMD EPYC)."]}}